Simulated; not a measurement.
{"material": "amorphous AlN on Ga₂AsP", "family": "amorphous insulators on silicon, germanium and other cubic channels", "design": {"channel": "Ga2AsP", "host": "Al", "guest": null, "share": 0.2, "nitrogen": 1}, "what": "one periodic stack of amorphous AlN and Ga₂AsP(001), with two interfaces", "formula": "Al89Ga48As20N97P20", "method": "A stack is periodic, with two abrupt interfaces on Ga₂AsP(001), and has no native oxide, interlayer, hydrogen or fixed charge. Both of the channel's faces end in Ga. The insulator has just enough extra anions to take the electrons of the faces' cut bonds. The channel is an unstrained, ordered cell of eight atoms, and not a random alloy. The insulator was melted and quenched between the faces by the learned potential PET-MAD, with every mass set to 25 u, under restraints that keep the channel whole, its back bonds free of anions, the anions apart and the film unpolarised. Then r²SCAN relaxed it for up to about eight steps at one k-point, with the channel's inner planes held, and lined up the two sides by the potentials at their atoms. The insulator's edges are medians over 6 cells of the glass alone, which PET-MAD quenched and r²SCAN relaxed. They are from PBE0 with 1/ε∞ of exact exchange, in one snapshot of PET-MAD's zero-point and 300 K vibrations. The channel's edges are HSE06's at r²SCAN's lattice, with the valence edge raised as spin–orbit coupling raises r²SCAN's. The code is our DFT code, but for the channel's lattice and spin–orbit shift and the glass's ε∞, which are VASP's.", "check_against_measurements": {"summary": "This method failed its check, against internal photoemission from one group on 12 channels and photoemission from seven groups on silicon. Between channels, a change in the insulator's conduction edge over the channel's valence edge was 0.68 eV off (root mean square), where 0.5 was allowed and predicting no change gives 0.70. A change of insulator was 0.69 eV off for electrons, against 0.64, and 0.87 for holes, against 0.92. Without silica, both were about twice as far off as predicting no change. Against internal photoemission, the conduction edges of insulators other than silica lay 0.5 eV too low on silicon, on average, and 0.5 eV too high on germanium. Barriers for holes were 0.7 eV too high on average, and Al₂O₃'s and HfO₂'s on silicon 0.9 to 2.3 eV too high. Nine of the alloy channels weren't compared, SiGe among them. The channel's gap, which the barrier for electrons subtracts, is unchecked, as are the density, the permittivity and the bonds.", "properties": {}}, "caveats": ["The potential feels no long-range field, and it sets where the ions near the interface end up, and so the interface's dipole. Melting eight pairs again in r²SCAN moved their mean barriers by up to 0.7 eV, and the standard errors leave that out.", "A stack has a gap if r²SCAN gives it over 0.3 eV at its one k-point. The others are averaged in, and the mean is unsound if they are the majority.", "By our own rule, a cell is partly crystallised if its cations' strongest Bragg peak is over half a perfect crystal's. Glassy ones have 0.15 to 0.4 of it, and some lie between.", "The hybrid's gaps of these glasses can miss those of real films by about 2 eV either way. Silica's is 9.9 eV against a measured 8.9 (Afanas'ev and Stesmans, 2000)."], "this_stack": {"electron_barrier_ev": 0.149, "hole_barrier_ev": 1.675, "r2scan_gap_at_one_k_point_ev": 1.44}, "mean_of_all_stacks": {"electron_barrier_ev": 0.539, "hole_barrier_ev": 1.284, "percent_with_a_gap": 90.0}, "partly_crystallised": false, "strongest_bragg_peak_of_the_cations": 0.183, "mean_atom_of_the_channel_faces": {"bonds_to_insulator_anions": 1.75, "bonds_to_insulator_cations": 0.438, "bonds_along_the_face": 0.0, "share_with_under_four_bonds": 0.25}, "largest_force_left_ev_angstrom": 0.087, "quench_ps": 13.8, "structure_from_learned_potential": {"lattice_angstrom": [[11.115, 0.0, 0.0], [0.0, 11.115, 0.0], [0.0, 0.0, 33.93]], "sites_fractional": [["Ga", 0.0316, 0.0135, 0.4007], ["Ga", 0.2922, 0.2663, 0.4156], ["Ga", 0.0273, 0.4658, 0.4175], ["Ga", 0.2641, 0.7811, 0.4071], ["Ga", 0.5533, 0.0145, 0.4146], ["Ga", 0.7435, 0.2461, 0.4032], ["Ga", 0.5091, 0.4978, 0.4126], ["Ga", 0.7617, 0.7524, 0.4192], ["P", 0.1453, 0.3697, 0.3693], ["As", 0.3883, 0.1143, 0.3741], ["P", 0.1278, 0.8706, 0.3635], ["As", 0.3865, 0.6359, 0.3715], ["P", 0.6287, 0.3843, 0.367], ["As", 0.8859, 0.1304, 0.3657], ["P", 0.6437, 0.871, 0.3726], ["As", 0.8871, 0.6156, 0.3786], ["Ga", 0.0156, 0.2589, 0.3271], ["Ga", 0.253, 0.0071, 0.3277], ["Ga", 0.9986, 0.7418, 0.3284], ["Ga", 0.2528, 0.5065, 0.3293], ["Ga", 0.5039, 0.2486, 0.3294], ["Ga", 0.7513, 0.0023, 0.3276], ["Ga", 0.5114, 0.7553, 0.3286], ["Ga", 0.752, 0.5074, 0.3291], ["P", 0.125, 0.125, 0.2866], ["As", 0.375, 0.375, 0.2866], ["P", 0.125, 0.625, 0.2866], ["As", 0.375, 0.875, 0.2866], ["P", 0.625, 0.125, 0.2866], ["As", 0.875, 0.375, 0.2866], ["P", 0.625, 0.625, 0.2866], ["As", 0.875, 0.875, 0.2866], ["Ga", 0.0044, 0.0, 0.2457], ["Ga", 0.2456, 0.25, 0.2457], ["Ga", 0.0044, 0.5, 0.2457], ["Ga", 0.2456, 0.75, 0.2457], ["Ga", 0.5044, 0.0, 0.2457], ["Ga", 0.7456, 0.25, 0.2457], ["Ga", 0.5044, 0.5, 0.2457], ["Ga", 0.7456, 0.75, 0.2457], ["P", 0.125, 0.375, 0.2047], ["As", 0.375, 0.125, 0.2047], ["P", 0.125, 0.875, 0.2047], ["As", 0.375, 0.625, 0.2047], ["P", 0.625, 0.375, 0.2047], ["As", 0.875, 0.125, 0.2047], ["P", 0.625, 0.875, 0.2047], ["As", 0.875, 0.625, 0.2047], ["Ga", 0.0044, 0.25, 0.1638], ["Ga", 0.2456, 0.0, 0.1638], ["Ga", 0.0044, 0.75, 0.1638], ["Ga", 0.2456, 0.5, 0.1638], ["Ga", 0.5044, 0.25, 0.1638], ["Ga", 0.7456, 0.0, 0.1638], ["Ga", 0.5044, 0.75, 0.1638], ["Ga", 0.7456, 0.5, 0.1638], ["P", 0.125, 0.125, 0.1228], ["As", 0.375, 0.375, 0.1228], ["P", 0.125, 0.625, 0.1228], ["As", 0.375, 0.875, 0.1228], ["P", 0.625, 0.125, 0.1228], ["As", 0.875, 0.375, 0.1228], ["P", 0.625, 0.625, 0.1228], ["As", 0.875, 0.875, 0.1228], ["Ga", 0.0118, 0.0005, 0.0808], ["Ga", 0.2417, 0.2502, 0.0807], ["Ga", 0.9976, 0.5055, 0.0788], ["Ga", 0.2428, 0.7517, 0.0814], ["Ga", 0.494, 0.0122, 0.08], ["Ga", 0.7369, 0.2577, 0.0831], ["Ga", 0.5035, 0.5038, 0.0802], ["Ga", 0.7429, 0.7477, 0.0833], ["P", 0.1229, 0.3746, 0.038], ["As", 0.3562, 0.1272, 0.0356], ["P", 0.1262, 0.87, 0.0386], ["As", 0.3835, 0.6401, 0.0368], ["P", 0.6128, 0.367, 0.0389], ["As", 0.8875, 0.1542, 0.0439], ["P", 0.6244, 0.8808, 0.0431], ["As", 0.8544, 0.6273, 0.0383], ["Ga", 0.9881, 0.2724, 0.9896], ["Ga", 0.2584, 0.9727, 0.9897], ["Ga", 0.9643, 0.7816, 0.0003], ["Ga", 0.2501, 0.4992, 1.0], ["Ga", 0.4541, 0.2779, 0.993], ["Ga", 0.7813, 0.9928, 0.0185], ["Ga", 0.502, 0.7976, 0.9926], ["Ga", 0.748, 0.4673, 0.9955], ["Al", 0.3524, 0.9219, 0.6637], ["N", 0.2567, 0.8283, 0.4577], ["Al", 0.876, 0.3272, 0.9219], ["Al", 0.4712, 0.0282, 0.7591], ["Al", 0.6424, 0.1005, 0.6329], ["Al", 0.2507, 0.4292, 0.839], ["Al", 0.47, 0.4655, 0.8537], ["N", 0.2865, 0.5453, 0.6559], ["N", 0.8804, 0.9346, 0.7232], ["Al", 0.8229, 0.5924, 0.6478], ["N", 0.6261, 0.9372, 0.7601], ["N", 0.4944, 0.2383, 0.5014], ["N", 0.9655, 0.3477, 0.4541], ["N", 0.4191, 0.2634, 0.6553], ["Al", 0.1532, 0.9577, 0.6221], ["N", 0.1073, 0.4902, 0.8205], ["Al", 0.2287, 0.9674, 0.9018], ["Al", 0.6621, 0.0307, 0.5627], ["N", 0.5324, 0.1099, 0.5835], ["N", 0.6484, 0.1476, 0.4308], ["Al", 0.5609, 0.5314, 0.7051], ["Al", 0.967, 0.4017, 0.8057], ["Al", 0.006, 0.4594, 0.4929], ["Al", 0.5906, 0.7704, 0.6632], ["Al", 0.1176, 0.9874, 0.4926], ["N", 0.6375, 0.042, 0.8461], ["N", 0.3897, 0.4391, 0.8044], ["N", 0.153, 0.9991, 0.9489], ["Al", 0.5947, 0.6936, 0.8354], ["N", 0.7601, 0.0096, 0.6077], ["Al", 0.1549, 0.7244, 0.4868], ["Al", 0.5013, 0.04, 0.9388], ["Al", 0.779, 0.5098, 0.741], ["N", 0.3465, 0.465, 0.5134], ["Al", 0.3272, 0.1817, 0.506], ["Al", 0.5634, 0.523, 0.5785], ["N", 0.9157, 0.9339, 0.9023], ["N", 0.3852, 0.0513, 0.8944], ["N", 0.3034, 0.0314, 0.6189], ["Al", 0.3887, 0.8813, 0.4879], ["N", 0.892, 0.41, 0.9719], ["Al", 0.3706, 0.6249, 0.5255], ["Al", 0.1651, 0.7762, 0.7718], ["Al", 0.7188, 0.9514, 0.8067], ["Al", 0.65, 0.2111, 0.8544], ["N", 0.9896, 0.6972, 0.953], ["Al", 0.8691, 0.1801, 0.8087], ["Al", 0.4101, 0.6377, 0.6337], ["N", 0.5017, 0.8207, 0.8647], ["N", 0.1719, 0.5437, 0.9519], ["N", 0.5052, 0.209, 0.9453], ["N", 0.6022, 0.0436, 0.6805], ["Al", 0.8022, 0.2862, 0.6809], ["N", 0.1096, 0.4188, 0.6868], ["N", 0.099, 0.1375, 0.7116], ["Al", 0.7146, 0.0166, 0.7201], ["N", 0.037, 0.8429, 0.5075], ["Al", 0.1441, 0.7009, 0.9318], ["N", 0.7928, 0.178, 0.7303], ["Al", 0.0644, 0.2156, 0.4691], ["Al", 0.4997, 0.2531, 0.5559], ["Al", 0.4242, 0.8045, 0.9178], ["N", 0.1119, 0.7926, 0.606], ["N", 0.7691, 0.6763, 0.7534], ["Al", 0.7533, 0.8431, 0.5963], ["N", 0.3222, 0.5433, 0.8747], ["N", 0.7607, 0.7446, 0.9113], ["N", 0.1435, 0.9399, 0.7655], ["N", 0.3269, 0.2482, 0.5627], ["N", 0.53, 0.4978, 0.65], ["Al", 0.2725, 0.4519, 0.9194], ["N", 0.3748, 0.4205, 0.9673], ["Al", 0.3755, 0.5792, 0.7709], ["N", 0.4957, 0.6932, 0.7898], ["Al", 0.8972, 0.1043, 0.6133], ["Al", 0.0008, 0.4886, 0.5669], ["N", 0.5845, 0.5111, 0.4628], ["N", 0.2364, 0.7072, 0.5312], ["N", 0.3921, 0.9804, 0.8052], ["Al", 0.2983, 0.2042, 0.6174], ["N", 0.7493, 0.7643, 0.4758], ["N", 0.8636, 0.5323, 0.831], ["Al", 0.9746, 0.497, 0.7014], ["Al", 0.4713, 0.1435, 0.695], ["N", 0.2265, 0.2662, 0.4705], ["N", 0.7301, 0.7946, 0.8284], ["N", 0.0616, 0.6848, 0.8794], ["N", 0.394, 0.4679, 0.7242], ["N", 0.5289, 0.9676, 0.4697], ["Al", 0.6557, 0.896, 0.499], ["Al", 0.6645, 0.8773, 0.8785], ["Al", 0.8993, 0.7475, 0.509], ["Al", 0.9293, 0.7592, 0.9044], ["N", 0.7258, 0.7273, 0.6351], ["N", 0.5076, 0.3082, 0.8721], ["Al", 0.0842, 0.7657, 0.6592], ["N", 0.2388, 0.3122, 0.8865], ["Al", 0.5606, 0.341, 0.6319], ["N", 0.0911, 0.0663, 0.4452], ["N", 0.6984, 0.2621, 0.6401], ["N", 0.5647, 0.6914, 0.7081], ["N", 0.9869, 0.2596, 0.8343], ["N", 0.9243, 0.1895, 0.6605], ["Al", 0.9391, 0.0983, 0.7073], ["N", 0.2509, 0.7791, 0.8181], ["N", 0.8673, 0.7791, 0.5633], ["Al", 0.2271, 0.6939, 0.8633], ["N", 0.3817, 0.4028, 0.4333], ["Al", 0.4093, 0.8129, 0.8146], ["N", 0.31, 0.0129, 0.5189], ["N", 0.995, 0.4281, 0.9009], ["Al", 0.3834, 0.2202, 0.8963], ["Al", 0.6, 0.3312, 0.9207], ["Al", 0.004, 0.5417, 0.8621], ["Al", 0.4889, 0.54, 0.9668], ["N", 0.1517, 0.5207, 0.588], ["Al", 0.2319, 0.5259, 0.7075], ["Al", 0.6497, 0.6214, 0.9166], ["Al", 0.7817, 0.8956, 0.9385], ["N", 0.0739, 0.3676, 0.5364], ["N", 0.1395, 0.0063, 0.857], ["Al", 0.6738, 0.2636, 0.7579], ["Al", 0.6, 0.1254, 0.4806], ["Al", 0.0707, 0.2781, 0.8841], ["N", 0.9285, 0.578, 0.5229], ["N", 0.992, 0.744, 0.7766], ["Al", 0.9758, 0.9276, 0.7701], ["Al", 0.9794, 0.9906, 0.8564], ["N", 0.6295, 0.874, 0.5552], ["N", 0.7301, 0.2803, 0.8107], ["Al", 0.4657, 0.3612, 0.7608], ["N", 0.7407, 0.311, 0.8916], ["N", 0.9667, 0.6671, 0.6828], ["N", 0.98, 0.1972, 0.935], ["N", 0.8829, 0.9294, 0.9807], ["Al", 0.2535, 0.4417, 0.4676], ["Al", 0.049, 0.2184, 0.5637], ["Al", 0.01, 0.8675, 0.5663], ["N", 0.817, 0.4633, 0.6867], ["Al", 0.0036, 0.5209, 0.948], ["N", 0.2136, 0.626, 0.7507], ["Al", 0.2353, 0.3985, 0.5511], ["N", 0.4331, 0.6253, 0.5797], ["N", 0.636, 0.4794, 0.9501], ["N", 0.599, 0.3662, 0.5784], ["N", 0.1229, 0.5521, 0.4622], ["N", 0.726, 0.0629, 0.5131], ["Al", 0.7714, 0.3401, 0.5943], ["Al", 0.8409, 0.6859, 0.8036], ["Al", 0.8904, 0.7578, 0.7244], ["N", 0.0285, 0.021, 0.5933], ["Al", 0.5407, 0.7418, 0.5566], ["N", 0.9477, 0.4759, 0.7557], ["Al", 0.4762, 0.396, 0.4809], ["N", 0.0306, 0.1242, 0.5166], ["Al", 0.8117, 0.6159, 0.5618], ["Al", 0.6153, 0.7573, 0.753], ["N", 0.6556, 0.6149, 0.5461], ["Al", 0.081, 0.2481, 0.6719], ["N", 0.8561, 0.4975, 0.5998], ["Al", 0.1883, 0.6762, 0.5787], ["N", 0.3677, 0.0186, 0.712], ["N", 0.875, 0.2257, 0.5722], ["Al", 0.1658, 0.4438, 0.6346], ["N", 0.4116, 0.9177, 0.9662], ["Al", 0.2236, 0.962, 0.8136], ["Al", 0.6211, 0.6414, 0.4915], ["N", 0.5125, 0.6891, 0.9456], ["Al", 0.8685, 0.135, 0.5256], ["N", 0.2632, 0.7928, 0.9073], ["N", 0.886, 0.0109, 0.8094], ["Al", 0.9937, 0.0268, 0.943], ["N", 0.637, 0.9563, 0.9273], ["N", 0.6314, 0.4264, 0.7449], ["N", 0.5123, 0.2002, 0.7494], ["N", 0.4409, 0.7976, 0.6431], ["Al", 0.3776, 0.0392, 0.5699], ["Al", 0.4763, 0.0013, 0.852], ["N", 0.6141, 0.5506, 0.8632], ["Al", 0.7411, 0.4324, 0.8493], ["Al", 0.3923, 0.4217, 0.6708], ["Al", 0.0673, 0.5783, 0.7757], ["Al", 0.1962, 0.0096, 0.7177], ["N", 0.1498, 0.2768, 0.6216], ["N", 0.1777, 0.8932, 0.6753], ["N", 0.481, 0.7384, 0.5047]]}, "structure_after_r2scan": {"lattice_angstrom": [[11.115, 0.0, 0.0], [0.0, 11.115, 0.0], [0.0, 0.0, 33.93]], "sites_fractional": [["Ga", 0.0249, 0.0067, 0.3977], ["Ga", 0.2794, 0.2595, 0.4138], ["Ga", 0.0121, 0.4597, 0.4145], ["Ga", 0.2558, 0.7745, 0.4064], ["Ga", 0.5598, 0.0185, 0.4141], ["Ga", 0.7761, 0.2554, 0.4179], ["Ga", 0.5022, 0.4833, 0.4122], ["Ga", 0.7532, 0.7498, 0.4184], ["P", 0.1378, 0.3649, 0.3683], ["As", 0.3881, 0.1129, 0.3743], ["P", 0.1278, 0.8673, 0.3617], ["As", 0.3849, 0.6314, 0.3723], ["P", 0.6381, 0.3737, 0.3713], ["As", 0.8795, 0.132, 0.3672], ["P", 0.6421, 0.8709, 0.3718], ["As", 0.8809, 0.6137, 0.3777], ["Ga", 0.0097, 0.2529, 0.3267], ["Ga", 0.2537, 0.0069, 0.3275], ["Ga", 0.9966, 0.7395, 0.3277], ["Ga", 0.25, 0.5044, 0.3294], ["Ga", 0.5092, 0.2496, 0.3311], ["Ga", 0.7512, 0.0034, 0.3279], ["Ga", 0.5087, 0.7528, 0.3288], ["Ga", 0.7445, 0.501, 0.3296], ["P", 0.125, 0.125, 0.2866], ["As", 0.375, 0.375, 0.2866], ["P", 0.125, 0.625, 0.2866], ["As", 0.375, 0.875, 0.2866], ["P", 0.625, 0.125, 0.2866], ["As", 0.875, 0.375, 0.2866], ["P", 0.625, 0.625, 0.2866], ["As", 0.875, 0.875, 0.2866], ["Ga", 0.0044, 0.0, 0.2457], ["Ga", 0.2456, 0.25, 0.2457], ["Ga", 0.0044, 0.5, 0.2457], ["Ga", 0.2456, 0.75, 0.2457], ["Ga", 0.5044, 0.0, 0.2457], ["Ga", 0.7456, 0.25, 0.2457], ["Ga", 0.5044, 0.5, 0.2457], ["Ga", 0.7456, 0.75, 0.2457], ["P", 0.125, 0.375, 0.2047], ["As", 0.375, 0.125, 0.2047], ["P", 0.125, 0.875, 0.2047], ["As", 0.375, 0.625, 0.2047], ["P", 0.625, 0.375, 0.2047], ["As", 0.875, 0.125, 0.2047], ["P", 0.625, 0.875, 0.2047], ["As", 0.875, 0.625, 0.2047], ["Ga", 0.0044, 0.25, 0.1638], ["Ga", 0.2456, 0.0, 0.1638], ["Ga", 0.0044, 0.75, 0.1638], ["Ga", 0.2456, 0.5, 0.1638], ["Ga", 0.5044, 0.25, 0.1638], ["Ga", 0.7456, 0.0, 0.1638], ["Ga", 0.5044, 0.75, 0.1638], ["Ga", 0.7456, 0.5, 0.1638], ["P", 0.125, 0.125, 0.1228], ["As", 0.375, 0.375, 0.1228], ["P", 0.125, 0.625, 0.1228], ["As", 0.375, 0.875, 0.1228], ["P", 0.625, 0.125, 0.1228], ["As", 0.875, 0.375, 0.1228], ["P", 0.625, 0.625, 0.1228], ["As", 0.875, 0.875, 0.1228], ["Ga", 0.0115, 0.9995, 0.0809], ["Ga", 0.2406, 0.2499, 0.0806], ["Ga", 0.9962, 0.5054, 0.079], ["Ga", 0.2411, 0.7518, 0.0814], ["Ga", 0.4933, 0.0118, 0.0801], ["Ga", 0.7366, 0.2571, 0.0829], ["Ga", 0.5029, 0.503, 0.0803], ["Ga", 0.7412, 0.7486, 0.0831], ["P", 0.1176, 0.3717, 0.038], ["As", 0.3513, 0.1213, 0.0356], ["P", 0.121, 0.8666, 0.0381], ["As", 0.3793, 0.6361, 0.0367], ["P", 0.6067, 0.3624, 0.0389], ["As", 0.8856, 0.15, 0.0435], ["P", 0.6191, 0.8778, 0.0425], ["As", 0.8493, 0.6236, 0.038], ["Ga", 0.9813, 0.2674, 0.9894], ["Ga", 0.2507, 0.9656, 0.9889], ["Ga", 0.9575, 0.7778, 1.0], ["Ga", 0.2438, 0.4945, 0.9999], ["Ga", 0.4468, 0.2715, 0.9929], ["Ga", 0.7759, 0.9897, 0.0181], ["Ga", 0.4949, 0.791, 0.9924], ["Ga", 0.7401, 0.4626, 0.9958], ["Al", 0.3332, 0.9084, 0.6631], ["N", 0.2403, 0.8165, 0.4576], ["Al", 0.8644, 0.3206, 0.9223], ["Al", 0.4549, 0.015, 0.7585], ["Al", 0.6243, 0.0874, 0.6325], ["Al", 0.2371, 0.4188, 0.8391], ["Al", 0.4566, 0.4562, 0.8532], ["N", 0.2667, 0.5309, 0.6551], ["N", 0.8639, 0.9218, 0.7231], ["Al", 0.804, 0.5794, 0.6476], ["N", 0.6098, 0.9241, 0.7595], ["N", 0.4747, 0.2267, 0.5006], ["N", 0.9294, 0.3305, 0.4492], ["N", 0.4, 0.2503, 0.6545], ["Al", 0.1337, 0.9449, 0.6214], ["N", 0.0932, 0.4785, 0.8202], ["Al", 0.2182, 0.9592, 0.9013], ["Al", 0.6413, 0.0169, 0.5627], ["N", 0.5123, 0.0977, 0.5827], ["N", 0.6554, 0.1489, 0.4339], ["Al", 0.5421, 0.517, 0.7049], ["Al", 0.9522, 0.3902, 0.8064], ["Al", 0.9802, 0.4445, 0.4908], ["Al", 0.5714, 0.7564, 0.663], ["Al", 0.1005, 0.9732, 0.4915], ["N", 0.6247, 0.0326, 0.8455], ["N", 0.3749, 0.4271, 0.8041], ["N", 0.1444, 0.9937, 0.9483], ["Al", 0.5812, 0.6845, 0.8354], ["N", 0.7411, 0.996, 0.607], ["Al", 0.1367, 0.7145, 0.4864], ["Al", 0.4919, 0.0315, 0.9383], ["Al", 0.7613, 0.4972, 0.7412], ["N", 0.3271, 0.4528, 0.5124], ["Al", 0.3081, 0.1709, 0.5047], ["Al", 0.5465, 0.5112, 0.5778], ["N", 0.9074, 0.9248, 0.9022], ["N", 0.3748, 0.043, 0.8939], ["N", 0.2841, 0.0178, 0.6177], ["Al", 0.3763, 0.8725, 0.486], ["N", 0.8823, 0.4026, 0.9721], ["Al", 0.3511, 0.6126, 0.5252], ["Al", 0.1493, 0.7631, 0.7717], ["Al", 0.7045, 0.9409, 0.8062], ["Al", 0.6359, 0.2018, 0.8544], ["N", 0.9803, 0.6904, 0.953], ["Al", 0.8555, 0.1684, 0.8121], ["Al", 0.3914, 0.6232, 0.6328], ["N", 0.4892, 0.8117, 0.8644], ["N", 0.1629, 0.537, 0.9517], ["N", 0.4948, 0.2007, 0.9447], ["N", 0.5828, 0.0295, 0.6798], ["Al", 0.7824, 0.272, 0.6805], ["N", 0.0907, 0.4052, 0.6863], ["N", 0.0803, 0.1262, 0.7118], ["Al", 0.6959, 0.0042, 0.7192], ["N", 0.0183, 0.8297, 0.5066], ["Al", 0.134, 0.6936, 0.9317], ["N", 0.7718, 0.1649, 0.7282], ["Al", 0.0449, 0.2003, 0.4682], ["Al", 0.4792, 0.2411, 0.5553], ["Al", 0.4126, 0.7954, 0.9177], ["N", 0.0913, 0.779, 0.6056], ["N", 0.7534, 0.6631, 0.7542], ["Al", 0.7333, 0.8291, 0.5953], ["N", 0.3091, 0.5345, 0.8738], ["N", 0.7507, 0.7373, 0.9109], ["N", 0.1285, 0.9266, 0.7651], ["N", 0.306, 0.2373, 0.5618], ["N", 0.5105, 0.4843, 0.6495], ["Al", 0.2626, 0.4446, 0.9193], ["N", 0.3667, 0.414, 0.9668], ["Al", 0.3589, 0.5672, 0.771], ["N", 0.481, 0.6811, 0.7898], ["Al", 0.8786, 0.0908, 0.6132], ["Al", 0.9794, 0.4723, 0.5654], ["N", 0.5731, 0.4959, 0.4632], ["N", 0.2134, 0.6883, 0.5309], ["N", 0.3786, 0.9681, 0.805], ["Al", 0.2782, 0.191, 0.6169], ["N", 0.7335, 0.754, 0.475], ["N", 0.8509, 0.5217, 0.8314], ["Al", 0.9561, 0.4832, 0.7016], ["Al", 0.4525, 0.1302, 0.6944], ["N", 0.206, 0.2556, 0.4681], ["N", 0.7168, 0.7851, 0.8283], ["N", 0.0503, 0.676, 0.8791], ["N", 0.3761, 0.4546, 0.7236], ["N", 0.5183, 0.9602, 0.4679], ["Al", 0.642, 0.887, 0.4983], ["Al", 0.6534, 0.8677, 0.8785], ["Al", 0.8804, 0.7335, 0.5083], ["Al", 0.9191, 0.7508, 0.9046], ["N", 0.7052, 0.7129, 0.634], ["N", 0.4964, 0.2997, 0.8718], ["Al", 0.0645, 0.7537, 0.6591], ["N", 0.2274, 0.304, 0.8865], ["Al", 0.5413, 0.3276, 0.6314], ["N", 0.0725, 0.0527, 0.4446], ["N", 0.6793, 0.2489, 0.6393], ["N", 0.5507, 0.6766, 0.708], ["N", 0.9729, 0.2499, 0.8361], ["N", 0.9055, 0.1754, 0.6601], ["Al", 0.9201, 0.0863, 0.7075], ["N", 0.2376, 0.7675, 0.8174], ["N", 0.8487, 0.7651, 0.5625], ["Al", 0.2152, 0.6845, 0.8632], ["N", 0.3673, 0.3952, 0.4326], ["Al", 0.3959, 0.8013, 0.8146], ["N", 0.2933, 0.0017, 0.5175], ["N", 0.9841, 0.4217, 0.9015], ["Al", 0.3725, 0.2116, 0.8965], ["Al", 0.5888, 0.3238, 0.9205], ["Al", 0.9924, 0.5326, 0.8621], ["Al", 0.481, 0.533, 0.9674], ["N", 0.1296, 0.5044, 0.587], ["Al", 0.2138, 0.512, 0.7071], ["Al", 0.6394, 0.6144, 0.9166], ["Al", 0.7727, 0.8889, 0.9384], ["N", 0.0525, 0.3539, 0.5336], ["N", 0.1293, 0.9949, 0.8561], ["Al", 0.6577, 0.2499, 0.7579], ["Al", 0.5879, 0.1182, 0.4812], ["Al", 0.0588, 0.2702, 0.8858], ["N", 0.9065, 0.5629, 0.5217], ["N", 0.977, 0.7312, 0.7765], ["Al", 0.9611, 0.917, 0.7698], ["Al", 0.9698, 0.9796, 0.8562], ["N", 0.6106, 0.8608, 0.5543], ["N", 0.7174, 0.2685, 0.8105], ["Al", 0.4491, 0.3483, 0.7603], ["N", 0.7295, 0.3021, 0.8916], ["N", 0.9482, 0.6543, 0.6826], ["N", 0.9716, 0.1912, 0.9344], ["N", 0.8755, 0.925, 0.9799], ["Al", 0.2355, 0.4299, 0.4664], ["Al", 0.0319, 0.2049, 0.5637], ["Al", 0.9907, 0.8535, 0.5658], ["N", 0.799, 0.45, 0.6865], ["Al", 0.9945, 0.5137, 0.9487], ["N", 0.197, 0.6131, 0.7502], ["Al", 0.2143, 0.3874, 0.5496], ["N", 0.416, 0.6124, 0.5788], ["N", 0.627, 0.4722, 0.9496], ["N", 0.5794, 0.3538, 0.5778], ["N", 0.0996, 0.533, 0.4604], ["N", 0.7096, 0.0497, 0.514], ["Al", 0.7527, 0.3267, 0.594], ["Al", 0.8267, 0.6745, 0.804], ["Al", 0.8744, 0.7445, 0.7251], ["N", 0.0096, 0.0085, 0.5918], ["Al", 0.523, 0.7284, 0.5551], ["N", 0.9307, 0.4631, 0.756], ["Al", 0.4594, 0.3854, 0.4807], ["N", 0.012, 0.1116, 0.5157], ["Al", 0.7923, 0.6029, 0.5613], ["Al", 0.6003, 0.7439, 0.7529], ["N", 0.6372, 0.6023, 0.5451], ["Al", 0.0611, 0.2347, 0.6716], ["N", 0.8363, 0.484, 0.599], ["Al", 0.1658, 0.6606, 0.5785], ["N", 0.3494, 0.0051, 0.7113], ["N", 0.8577, 0.2131, 0.5723], ["Al", 0.1452, 0.4297, 0.6341], ["N", 0.4027, 0.9088, 0.9654], ["Al", 0.2107, 0.9483, 0.8129], ["Al", 0.6045, 0.6297, 0.4907], ["N", 0.5028, 0.6812, 0.9452], ["Al", 0.8519, 0.1175, 0.527], ["N", 0.252, 0.7846, 0.9069], ["N", 0.8734, 0.0006, 0.8095], ["Al", 0.9847, 0.0204, 0.943], ["N", 0.6285, 0.9491, 0.9268], ["N", 0.6139, 0.4124, 0.7444], ["N", 0.495, 0.1872, 0.7487], ["N", 0.4212, 0.7826, 0.6434], ["Al", 0.3591, 0.0263, 0.569], ["Al", 0.4638, 0.9907, 0.8517], ["N", 0.601, 0.5418, 0.863], ["Al", 0.7279, 0.4243, 0.85], ["Al", 0.3733, 0.4082, 0.6703], ["Al", 0.0511, 0.5658, 0.7755], ["Al", 0.1781, 0.998, 0.7174], ["N", 0.1287, 0.2625, 0.6206], ["N", 0.1574, 0.8822, 0.6745], ["N", 0.4617, 0.7257, 0.5034]]}, "definitions": "The barrier for holes is the channel's valence edge less the insulator's, and that for electrons is the insulator's conduction edge less the channel's. By our own rule, the glass's valence edge passes over one filled level for every 20 anions, which in oxides usually puts it 0.2 to 0.7 eV under the highest, and with nitrogen can put it further. Its conduction edge passes over up to as many empty levels that are spread over fewer than ten atoms.", "run_times": ["r²SCAN and HSE06 on the channel's crystal in our DFT code (8 atoms): 49 s on 16 vCPUs (AMD EPYC).", "melt, quench and vibrations of the glass with PET-MAD, 6 runs (142 atoms): 3,089 to 3,964 s each on 4 vCPUs (AMD EPYC).", "r²SCAN relaxation of the glass in our DFT code, 6 runs (142 atoms): 77 to 174 s each on 16 vCPUs (AMD EPYC, Intel Xeon).", "levels of the glass in our DFT code, once with HSE06 and twice with dielectric-dependent PBE0, 6 runs (142 atoms): 147 to 551 s each on 16 vCPUs (AMD EPYC, Intel Xeon).", "melt and quench of the insulator on the channel with PET-MAD, 10 runs (274 atoms): 700 to 1,284 s each on 16 vCPUs (AMD EPYC, Intel Xeon).", "r²SCAN relaxation of the stack in our DFT code, 10 runs (274 atoms): 188 to 434 s each on 16 vCPUs (AMD EPYC, Intel Xeon)."]}